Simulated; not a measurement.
{"material": "amorphous SiO₂/largely crystalline HfO₂ with an oxide layer of 50% Lu and 50% Pa", "family": "dipole layers between amorphous silica and largely crystalline hafnia", "design": {"dopant": "Lu", "codopant": "Pa", "share": 50}, "added_cations_1e14_per_cm2": {"Lu": 3.63, "Pa": 3.63}, "method": "Learned potentials made this structure. NEP89 quenched the two films, and PET-MAD relaxed them, and then, with every mass set to 25 u, melted the middle of the stack at 5000 K, held it at 3200 K for 4.5 ps, cooled it to 1400 K in 9 ps and then to 100 K, and relaxed it. r²SCAN in our DFT code at 500 eV (PAW, Γ point, dipole correction) then relaxed it for up to 12 steps, towards 0.12 eV/Å. Atoms tagged 0 stayed where the potentials put them, and those tagged 2 moved as one body. The undoped stacks' and crystalline oxides' values were calculated beforehand in our DFT code, with the same PAW files. A threshold shift is the vacuum step of a blank, which is the same stack with a layer of HfO₂, less this stack's.", "check_against_measurements": {"summary": "This method missed its check against measured shifts twice. At first, against the stack with no layer, only three of La, Al, Y, Mg and Sc had the right sign, where four were asked. The blank was brought in after that, and Ti, Ta, Sr and three lanthanides were tried, the last with Y standing in for them in the melt. Differences between layers were then 0.32 V off (root mean square), where 0.25 was allowed and predicting no change gives 0.44. Against the blank, ten of the 11 shifts were too negative, and two of the three measured as positive weren't reproduced. The most negative shift was about twice the largest reported for it, and for the four new elements with negative measured shifts, differences were no better than predicting none. So the check supports a large change's direction, and not its size. Most measured doses are unknown, and two values are inferred from abstracts. The other elements, and the gap, thickness and energy, are unchecked.", "properties": {"threshold shift": {"bar": "missed, with differences between layers 0.32 V off, where 0.25 was allowed and predicting no change gives 0.44, and two of three measured positive shifts not reproduced", "least_change_taken_as_resolved": "0.75 V"}}}, "limits": "There is no silicon channel, gate metal or fixed charge, and the layer was put at the interface by hand. The potentials have no explicit long-range electrostatics. PET-MAD's energies favour large dipoles more than r²SCAN's do, so it probably exaggerates differences between layers. The slab's free faces can set its gap. The melt's height is fixed by an assumed volume for each oxide, which the added thickness mostly repeats.", "zero_of_the_shifts": "The blank only adds HfO₂ to HfO₂, which should shift nothing, yet its vacuum step lies 0.26 ± 0.05 V from that of the stack with no layer, for an unknown cause. So the zero of these shifts is unsure by about that much, and those from the blank were mostly more negative than the measured ones.", "cells": 128, "threshold_shift_V": {"mean": 0.011, "standard_error": 0.061}, "added_thickness_angstrom": {"mean": 2.86, "standard_error": 0.022}, "slab_gap_r2SCAN_plus_HSE06_opening_eV": {"mean": 4.233, "standard_error": 0.045}, "energy_per_cation_from_crystalline_oxide_eV": {"mean": 0.152, "standard_error": 0.032}, "single_cells_shifts_V": [0.99, -1.49, -0.47, -1.12, -0.17, 0.64, 0.73, -0.85, -0.59, -1.42, -0.35, -0.58, -0.59, 0.83, -0.64, -1.45, -0.56, -0.09, 0.76, 0.6, -0.49, 0.29, -0.17, -0.43, -1.09, 1.6, -0.1, -0.02, -0.14, -0.49, 0.83, 0.15, -0.61, 0.14, 0.91, -0.78, -0.76, 0.56, -0.08, -0.41, -0.2, 0.67, -1.03, 0.41, 0.87, 1.1, -0.75, 0.16, -0.59, -0.05, 0.87, -0.34, 0.71, -0.46, -0.01, 0.67, -0.68, 0.01, 0.89, 0.55, -1.38, 0.81, 1.04, -0.01, -0.58, -0.07, 1.13, -0.31, -1.46, -0.87, 0.33, 1.23, 0.43, -0.22, 0.43, -0.48, -0.26, -1.09, 0.56, 0.3, -0.03, 0.12, -0.0, 0.05, 0.68, -0.74, 0.97, 0.0, -0.08, -0.51, -0.09, 0.27, 0.37, 0.42, -0.07, 0.64, -0.84, -0.34, -0.29, -0.89, -0.88, -0.48, 2.02, -0.58, 1.08, 0.01, 0.35, 0.58, 0.45, 0.54, -0.62, -0.59, 0.27, 0.31, 0.29, -0.27, 0.73, -0.12, 1.04, 0.06, 0.21, 1.27, 1.08, 0.24, -0.01, -0.86, 0.14, 0.13], "report": "Means over 128 cells, each ± its standard error. Learned potentials melted, quenched and relaxed them, and r²SCAN relaxed their middles further.\nThreshold shift from the blank: +0.01 ± 0.06 V. Single cells scatter by 0.69 V, with quartiles of −0.50, −0.01 and +0.55 V.\nThat is a dipole of +0.00 ± 0.02 D for each added cation, counted positive where the hafnia's side is positive.\nFrom the stack with no layer, the shift would be +0.28 ± 0.07 V. The check against measurements didn't settle which zero is better.\nFormal ionic charges on the same atoms, with no electronic screening, would give +0.62 ± 0.30 V from the blank.\nIn 4 of the cells, HSE06 at fixed atoms moves the shift by −0.02 ± 0.03 V. That isn't included.\nNo measured shift was compared for Lu.\nNo measured shift was compared for Pa.\nLu: effective coordination number 5.2, with Lu–O bonds of 2.20 Å. Of its oxygens, 48% also bind Si and 47% Hf. Its depths have a standard deviation of 2.1 Å.\nPa: effective coordination number 5.3, with Pa–O bonds of 2.17 Å. Of its oxygens, 28% also bind Si and 59% Hf. Its depths have a standard deviation of 2.1 Å.\nAgainst the stack with no layer, Si–O–Si bridges change by −3.1 ± 0.2 a cell, and oxygens on just one Si by +6.3 ± 0.4. Against the blank, whose HfO₂ itself opens about two bridges, they change by −1.0 ± 0.2 and +2.2 ± 0.4.\nThickness added to the stack with no layer: +2.86 ± 0.02 Å. The melt was held 2.91 Å taller, by an assumed 40.1 Å³ for each added cation with its oxygen, so this thickness mostly repeats an input.\nGap of the whole slab: 4.23 ± 0.05 eV, against 5.09 in the blank. It is r²SCAN's mean of 2.72 eV, plus the 1.52 eV that HSE06 adds in 4 of the cells.\nIn r²SCAN the highest filled state lies 91% on O, with 26% in the two unmelted outer layers. In r²SCAN the lowest empty state lies 88% on Pa, 11% on O, with 0% in the two unmelted outer layers. A state's shares are as our DFT code divides it among the atoms, and another division would give other shares.\nEnergy to take in a cation from Lu₂O₃ (space group 206, relaxed in r²SCAN in VASP) and Pa₂O₅ (space group 15, relaxed in r²SCAN in VASP): +0.15 ± 0.03 eV. It includes what the fast quench leaves in the glass.\nr²SCAN's root mean square force on the melted atoms was 0.28 eV/Å before it relaxed them. The largest force left in a cell has a median of 0.10 eV/Å, and is at most 3.30.", "run_times": ["melt and quench of 2 cells with the learned potential PET-MAD, 64 runs (168 atoms): 2,762 to 5,632 s each on 4 vCPUs (AMD EPYC, Intel Xeon).", "r²SCAN relaxation in our DFT code, 128 runs (168 atoms): 359 to 2,607 s each on 16 vCPUs (AMD EPYC, Intel Xeon).", "HSE06 single point in our DFT code, 4 runs (168 atoms): 468 to 1,078 s each on 16 vCPUs (AMD EPYC, Intel Xeon)."]}